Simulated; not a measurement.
{"formula": "C2H6N8O5", "space_group": "P-1", "property": "effective masses", "method": {"name": "r²SCAN+rVV10 without spin–orbit coupling or phonons, as the bare bands' conductivity masses, averaged over each edge's carriers at 300 K", "program": "The DFT code and BoltzTraP2 26.3.1"}, "notes": ["A carrier's mass is the harmonic mean over directions.", "The distance to the next band is the least at one k-point, among the states within 0.1 eV of the edge.", "A density-of-states mass gives the effective density of states at 300 K, and can lie under the conductivity mass where a band isn't parabolic.", "Values are capped at 50 mₑ. A heavier mass is only rough, and the interpolation's noise can make it far too light.", "Coordinates of k are in the reciprocal axes of the conventional cell.", "The remaining notes are on the crystal's structure and ground state.", "In a crystal of molecules, the gap in r²SCAN+rVV10 was typically 35 to 45% narrower than by G₀W₀ in our tests."], "values": {"electron_mass_mₑ": 5.7, "electron_masses_by_direction_mₑ": {"at 13° from the normal to the bc plane": 2.8, "at 9° from [01−1]": 6.6, "at 16° from [011]": "over 50"}, "electron_density_of_states_mass_mₑ": 8.0, "effective_density_of_conduction_states_at_300_K_per_cm3": 5.6e+20, "conduction_bottom_at": "zone-boundary point k = (0.5, 0, 0)", "distance_to_the_next_conduction_band_eV": 0.05, "hole_mass_mₑ": 27, "hole_masses_by_direction_mₑ": {"at 24° from the normal to the ac plane": 18, "at 8° from [111]": 32, "at 21° from [10−1]": 46}, "hole_density_of_states_mass_mₑ": 19, "effective_density_of_valence_states_at_300_K_per_cm3": 2.1e+21, "valence_top_at": "near k = (0.24, 0.13, −0.42)", "distance_to_the_next_valence_band_eV": 0.01}, "structure": {"cell": {"a": 5.631, "b": 7.576, "c": 9.452, "alpha": 79.33, "beta": 88.4, "gamma": 77.42}, "sites": [["C", "2i", 0.0849, 0.2455, 0.4111], ["C", "2i", 0.1445, 0.1624, 0.5504], ["H", "2i", 0.0751, 0.7854, 0.9767], ["H", "2i", 0.1743, 0.2297, 0.3108], ["H", "2i", 0.1977, 0.3521, 0.8889], ["H", "2i", 0.297, 0.06, 0.6], ["H", "2i", 0.3313, 0.1563, -0.0012], ["H", "2i", 0.3301, 0.3623, 0.0462], ["O", "2i", 0.0159, 0.2877, 0.0712], ["O", "2i", 0.2577, 0.8979, 0.0408], ["O", "2i", 0.3717, 0.92, 0.2539], ["O", "2i", 0.4128, 0.7675, 0.706], ["O", "2i", 0.4538, 0.4944, 0.1508], ["N", "2i", 0.0427, 0.7628, 0.3709], ["N", "2i", 0.0492, 0.7949, 0.2227], ["N", "2i", 0.1311, 0.6357, 0.5814], ["N", "2i", 0.2122, 0.6369, 0.4488], ["N", "2i", 0.2335, 0.2891, 0.995], ["N", "2i", 0.2339, 0.8724, 0.1769], ["N", "2i", 0.264, 0.5152, 0.6937], ["N", "2i", 0.4105, 0.6032, 0.7484]], "relaxed_in": "r²SCAN+rVV10", "starting_structure": "a measured one from the Crystallography Open Database"}, "ground_state": {"method": "r²SCAN+rVV10", "program": "dft", "energy_above_hull_meV_per_atom": 690, "magnetic_order": "none"}, "notes_on_the_results": {"notes": ["Electrons, whose edge lies at the zone-boundary point k = (0.5, 0, 0): 2.77 mₑ at 13° from the normal to the bc plane, 6.59 at 9° from [01−1] and 93 at 16° from [011], with a harmonic mean of 5.73. Their density-of-states mass, with all bands and valleys, is 7.96 mₑ. At the edge's own wavevector, the next band lies 0.21 eV higher. Among the states within 0.1 eV of the edge, that vertical distance falls to about 0.05 eV.", "The valence band comes within 0.02 eV of its top at the zone-boundary point k = (0.5, 0, 0) too.", "The remaining notes are on the crystal's structure and ground state.", "Its volume ends 5% smaller than in the measured structure from which it began. The calculation leaves out thermal and zero-point expansion."], "on_the_method": {"known_error": "We have no test on crystals of molecules or on bands as narrow as its electrons' and holes', whose masses depend strongly on the functional, and whose real carriers often hop as small polarons."}}, "run_times": {"this_property": ["r²SCAN+rVV10 single point with band energies, 5 runs (42 atoms, 24 k-points): from 7 s (bands at 2 k-points) to 39 s (bands at 320 k-points) on 16 vCPUs, summing to 1.8 min.", "BoltzTraP2, band interpolation and Boltzmann transport (42 atoms, 10 bands, 344 irreducible k-points): 5 s on 4 vCPUs (AMD EPYC).", "Together these used 30 vCPU-minutes."]}}